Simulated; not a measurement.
{"formula": "C8HCsN4O2", "space_group": "P-1", "property": "band gap", "method": {"name": "HSE06, without phonons or spin–orbit coupling, but for the values that name the coupling", "program": "dft", "known_error": "In our tests on 150 semiconductors to which it gave 1 to 4 eV, HSE06 missed the measured gap by 0.3 eV on average, and was up to about 1 eV too narrow in ionic ones."}, "notes": ["HSE06's band edges were sought on its k-mesh, at points where the ground state's bands lie at or near their edges, and where its own levels pointed to a narrower gap. So a place that symmetry doesn't fix is usually taken from those bands, and is only rough.", "Coordinates of k are in the reciprocal axes of the conventional cell."], "values": {"band_gap_eV": 2.42, "gap_type": "indirect", "valence_top_at": "zone-boundary point k = (0, 0.5, −0.5)", "conduction_bottom_at": "Γ", "least_direct_gap_eV": 2.46, "least_direct_gap_at": "near k = (0, 0.2, −0.53)", "band_gap_with_spin_orbit_eV": 2.42}, "structure": {"cell": {"a": 5.764, "b": 9.14, "c": 9.447, "alpha": 111.22, "beta": 89.5, "gamma": 101.67}, "sites": [["Cs", "2i", 0.1181, 0.2827, 0.0066], ["C", "2i", 0.2065, 0.3638, 0.456], ["C", "2i", 0.2571, 0.9293, 0.5864], ["C", "2i", 0.2931, 0.7377, 0.3568], ["C", "2i", 0.3514, 0.4683, 0.719], ["C", "2i", 0.3652, 0.3637, 0.5685], ["C", "2i", 0.4191, 0.0887, 0.2519], ["C", "2i", 0.446, 0.8552, 0.6095], ["C", "2i", 0.4753, 0.7378, 0.4712], ["O", "2i", 0.1843, 0.0422, 0.678], ["O", "2i", 0.2601, 0.6543, 0.2225], ["N", "2i", 0.0792, 0.3617, 0.3605], ["N", "2i", 0.171, 0.8529, 0.435], ["N", "2i", 0.3044, 0.0368, 0.1374], ["N", "2i", 0.3302, 0.5544, 0.8413], ["H", "2i", 0.0409, 0.8867, 0.3871]], "relaxed_in": "r²SCAN+rVV10", "starting_structure": "a measured one from the Crystallography Open Database"}, "ground_state": {"method": "r²SCAN+rVV10", "program": "dft", "energy_above_hull_meV_per_atom": 283, "band_gap_eV": 1.77, "magnetic_order": "none"}, "notes_on_the_results": {"notes": ["Spin–orbit coupling doesn't change the gap in r²SCAN on this structure, and so is taken not to change HSE06's."]}, "run_times": {"this_property": ["HSE06 single point with band energies (32 atoms, 24 k-points, bands at 6 k-points): 41 s on 32 vCPUs (AMD EPYC).", "r²SCAN single point, 2 runs (32 atoms): 8 s (24 k-points) and 13 s (96 k-points) on 16 vCPUs (AMD EPYC).", "r²SCAN single point with band energies, 2 runs (32 atoms, 24 k-points): 17 s (bands at 44 k-points) and 20 s (bands at 117 k-points) on 16 vCPUs (AMD EPYC).", "r²SCAN+SOC single point with band energies (32 atoms, 24 k-points, with a search for the band edges over many further k-points): 18 s on 16 vCPUs (AMD EPYC).", "Together these used 42 vCPU-minutes.", "Of these, the runs added for a study of the band edges with spin–orbit coupling (methods run: r²SCAN, r²SCAN+SOC) used 20 vCPU-minutes.", "A calculation may also rest on runs that weren't added for it."]}}